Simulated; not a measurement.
{"formula": "K2ZnH4", "space_group": "Pnma", "property": "infrared spectrum", "method": {"name": "r²SCAN, from the harmonic vibrations at Γ and the Born charges", "program": "dft", "known_error": "In our tests of r²SCAN on 200 measured infrared and Raman lines of 41 crystals, half of the frequencies were within 1.6% and nine in ten within 7%, soft ones worst, but no intensity was compared with a measurement."}, "notes": ["By symmetry, the optical modes are 13Ag + 8B1g + 13B2g + 8B3g, seen in Raman spectra alone; 12B1u + 7B2u + 12B3u, seen in infrared spectra alone; and 8Au, seen in neither.", "Only a few kinds of bond are examined in naming a mode's motion, so it may also stretch others.", "The lines are at their harmonic, transverse frequencies. Stability away from Γ wasn't calculated. Intensities are areas, averaged over directions and for a mole of the formula as it's written. A relative one has the largest as 100, and is null where symmetry forbids the line. Brackets give the direction of the field that is absorbed. Only the main shares of the kinetic energy are given.", "The remaining notes are on the crystal's structure and ground state.", "The gap in r²SCAN is typically 20 to 30% too narrow, by our tests."], "caution": "Some of these results are doubtful; see the notes after them.", "values": {"infrared_active_lines": 31, "strongest_line_cm-1": 626, "its_intensity_km_per_mol": 1176, "total_intensity_km_per_mol": 6940, "highest_polar_longitudinal_frequency_cm-1": 1591, "lines": [{"frequency_cm-1": 59, "symmetry": "Ag", "relative_intensity": null, "raman_active": true, "kinetic_energy": "K 59%, Zn 37%"}, {"frequency_cm-1": 60, "symmetry": "B1u (∥ c)", "relative_intensity": 0, "raman_active": false, "kinetic_energy": "K 52%, Zn 46%"}, {"frequency_cm-1": 65, "symmetry": "Au", "relative_intensity": null, "raman_active": false, "kinetic_energy": "Zn 61%, K 35%", "motion": "shifts ZnH₄ groups"}, {"frequency_cm-1": 73, "symmetry": "B3g", "relative_intensity": null, "raman_active": true, "kinetic_energy": "K 56%, Zn 41%"}, {"frequency_cm-1": 74, "symmetry": "B1g", "relative_intensity": null, "raman_active": true, "kinetic_energy": "Zn 49%, K 48%"}, {"frequency_cm-1": 85, "symmetry": "Ag", "relative_intensity": null, "raman_active": true, "kinetic_energy": "K 64%, Zn 36%"}, {"frequency_cm-1": 85, "symmetry": "B2g", "relative_intensity": null, "raman_active": true, "kinetic_energy": "K 80%, Zn 19%"}, {"frequency_cm-1": 88, "symmetry": "B3u (∥ a)", "relative_intensity": 0, "raman_active": false, "kinetic_energy": "K 97%"}, {"frequency_cm-1": 89, "symmetry": "B1g", "relative_intensity": null, "raman_active": true, "kinetic_energy": "K 77%, Zn 22%"}, {"frequency_cm-1": 90, "symmetry": "Au", "relative_intensity": null, "raman_active": false, "kinetic_energy": "K 98%"}, {"frequency_cm-1": 91, "symmetry": "Ag", "relative_intensity": null, "raman_active": true, "kinetic_energy": "K 67%, Zn 32%"}, {"frequency_cm-1": 92, "symmetry": "B2g", "relative_intensity": null, "raman_active": true, "kinetic_energy": "K 80%, Zn 19%"}, {"frequency_cm-1": 101, "symmetry": "B2g", "relative_intensity": null, "raman_active": true, "kinetic_energy": "Zn 80%, K 17%", "motion": "shifts ZnH₄ groups"}, {"frequency_cm-1": 102, "symmetry": "B3g", "relative_intensity": null, "raman_active": true, "kinetic_energy": "K 91%"}, {"frequency_cm-1": 102, "symmetry": "B1u (∥ c)", "relative_intensity": 2, "raman_active": false, "kinetic_energy": "K 81%, Zn 18%"}, {"frequency_cm-1": 103, "symmetry": "B3u (∥ a)", "relative_intensity": 0, "raman_active": false, "kinetic_energy": "K 51%, Zn 47%"}, {"frequency_cm-1": 104, "symmetry": "Ag", "relative_intensity": null, "raman_active": true, "kinetic_energy": "K 98%"}, {"frequency_cm-1": 111, "symmetry": "B2u (∥ b)", "relative_intensity": 5, "raman_active": false, "kinetic_energy": "K 63%, Zn 33%"}, {"frequency_cm-1": 112, "symmetry": "B3u (∥ a)", "relative_intensity": 0, "raman_active": false, "kinetic_energy": "K 97%"}, {"frequency_cm-1": 116, "symmetry": "Au", "relative_intensity": null, "raman_active": false, "kinetic_energy": "K 65%, Zn 32%"}, {"frequency_cm-1": 117, "symmetry": "B2u (∥ b)", "relative_intensity": 3, "raman_active": false, "kinetic_energy": "K 82%, Zn 16%"}, {"frequency_cm-1": 119, "symmetry": "B3g", "relative_intensity": null, "raman_active": true, "kinetic_energy": "K 51%, Zn 46%"}, {"frequency_cm-1": 119, "symmetry": "B2g", "relative_intensity": null, "raman_active": true, "kinetic_energy": "K 57%, Zn 41%"}, {"frequency_cm-1": 121, "symmetry": "Ag", "relative_intensity": null, "raman_active": true, "kinetic_energy": "Zn 56%, K 42%", "motion": "shifts ZnH₄ groups"}, {"frequency_cm-1": 122, "symmetry": "B1u (∥ c)", "relative_intensity": 4, "raman_active": false, "kinetic_energy": "K 49%, Zn 48%"}, {"frequency_cm-1": 125, "symmetry": "B3u (∥ a)", "relative_intensity": 3, "raman_active": false, "kinetic_energy": "Zn 51%, K 48%"}, {"frequency_cm-1": 136, "symmetry": "B1g", "relative_intensity": null, "raman_active": true, "kinetic_energy": "K 74%, Zn 24%"}, {"frequency_cm-1": 139, "symmetry": "B2g", "relative_intensity": null, "raman_active": true, "kinetic_energy": "K 80%, Zn 19%"}, {"frequency_cm-1": 141, "symmetry": "B3u (∥ a)", "relative_intensity": 3, "raman_active": false, "kinetic_energy": "K 54%, Zn 45%"}, {"frequency_cm-1": 141, "symmetry": "B1u (∥ c)", "relative_intensity": 2, "raman_active": false, "kinetic_energy": "K 74%, Zn 25%"}, {"frequency_cm-1": 145, "symmetry": "Ag", "relative_intensity": null, "raman_active": true, "kinetic_energy": "K 68%, Zn 31%"}, {"frequency_cm-1": 150, "symmetry": "B1u (∥ c)", "relative_intensity": 0, "raman_active": false, "kinetic_energy": "K 90%"}, {"frequency_cm-1": 151, "symmetry": "B2g", "relative_intensity": null, "raman_active": true, "kinetic_energy": "K 84%"}, {"frequency_cm-1": 265, "symmetry": "B3g", "relative_intensity": null, "raman_active": true, "kinetic_energy": "H 98%", "motion": "turns ZnH₄ groups"}, {"frequency_cm-1": 282, "symmetry": "B2u (∥ b)", "relative_intensity": 0, "raman_active": false, "kinetic_energy": "H 98%", "motion": "turns ZnH₄ groups"}, {"frequency_cm-1": 300, "symmetry": "Au", "relative_intensity": null, "raman_active": false, "kinetic_energy": "H 98%", "motion": "turns ZnH₄ groups"}, {"frequency_cm-1": 312, "symmetry": "B1g", "relative_intensity": null, "raman_active": true, "kinetic_energy": "H 99%", "motion": "turns ZnH₄ groups"}, {"frequency_cm-1": 342, "symmetry": "B2u (∥ b)", "relative_intensity": 0, "raman_active": false, "kinetic_energy": "H 99%", "motion": "turns ZnH₄ groups"}, {"frequency_cm-1": 346, "symmetry": "Ag", "relative_intensity": null, "raman_active": true, "kinetic_energy": "H 96%", "motion": "turns ZnH₄ groups"}, {"frequency_cm-1": 347, "symmetry": "Au", "relative_intensity": null, "raman_active": false, "kinetic_energy": "H 99%", "motion": "turns ZnH₄ groups"}, {"frequency_cm-1": 359, "symmetry": "B3g", "relative_intensity": null, "raman_active": true, "kinetic_energy": "H 99%", "motion": "turns ZnH₄ groups"}, {"frequency_cm-1": 363, "symmetry": "B1u (∥ c)", "relative_intensity": 0, "raman_active": false, "kinetic_energy": "H 99%", "motion": "turns ZnH₄ groups"}, {"frequency_cm-1": 371, "symmetry": "B2g", "relative_intensity": null, "raman_active": true, "kinetic_energy": "H 99%", "motion": "turns ZnH₄ groups"}, {"frequency_cm-1": 386, "symmetry": "B1g", "relative_intensity": null, "raman_active": true, "kinetic_energy": "H 99%", "motion": "turns ZnH₄ groups"}, {"frequency_cm-1": 390, "symmetry": "B3u (∥ a)", "relative_intensity": 0, "raman_active": false, "kinetic_energy": "H 100%", "motion": "turns ZnH₄ groups"}, {"frequency_cm-1": 613, "symmetry": "B1u (∥ c)", "relative_intensity": 99, "raman_active": false, "kinetic_energy": "H 96%", "motion": "bends ZnH₄ groups"}, {"frequency_cm-1": 626, "symmetry": "B2u (∥ b)", "relative_intensity": 100, "raman_active": false, "kinetic_energy": "H 96%", "motion": "bends ZnH₄ groups"}, {"frequency_cm-1": 641, "symmetry": "Au", "relative_intensity": null, "raman_active": false, "kinetic_energy": "H 97%", "motion": "bends ZnH₄ groups"}, {"frequency_cm-1": 657, "symmetry": "B3u (∥ a)", "relative_intensity": 100, "raman_active": false, "kinetic_energy": "H 97%", "motion": "bends ZnH₄ groups"}, {"frequency_cm-1": 659, "symmetry": "Ag", "relative_intensity": null, "raman_active": true, "kinetic_energy": "H 97%", "motion": "bends ZnH₄ groups"}, {"frequency_cm-1": 663, "symmetry": "B3g", "relative_intensity": null, "raman_active": true, "kinetic_energy": "H 97%", "motion": "bends ZnH₄ groups"}, {"frequency_cm-1": 672, "symmetry": "B1u (∥ c)", "relative_intensity": 1, "raman_active": false, "kinetic_energy": "H 97%", "motion": "bends ZnH₄ groups"}, {"frequency_cm-1": 673, "symmetry": "B1g", "relative_intensity": null, "raman_active": true, "kinetic_energy": "H 97%", "motion": "bends ZnH₄ groups"}, {"frequency_cm-1": 688, "symmetry": "B2g", "relative_intensity": null, "raman_active": true, "kinetic_energy": "H 98%", "motion": "bends ZnH₄ groups"}, {"frequency_cm-1": 708, "symmetry": "Ag", "relative_intensity": null, "raman_active": true, "kinetic_energy": "H 98%", "motion": "bends ZnH₄ groups"}, {"frequency_cm-1": 719, "symmetry": "Au", "relative_intensity": null, "raman_active": false, "kinetic_energy": "H 100%", "motion": "bends ZnH₄ groups"}, {"frequency_cm-1": 728, "symmetry": "B2u (∥ b)", "relative_intensity": 1, "raman_active": false, "kinetic_energy": "H 100%", "motion": "bends ZnH₄ groups"}, {"frequency_cm-1": 728, "symmetry": "B3u (∥ a)", "relative_intensity": 5, "raman_active": false, "kinetic_energy": "H 99%", "motion": "bends ZnH₄ groups"}, {"frequency_cm-1": 733, "symmetry": "B1g", "relative_intensity": null, "raman_active": true, "kinetic_energy": "H 100%", "motion": "bends ZnH₄ groups"}, {"frequency_cm-1": 737, "symmetry": "Ag", "relative_intensity": null, "raman_active": true, "kinetic_energy": "H 100%", "motion": "bends ZnH₄ groups"}, {"frequency_cm-1": 738, "symmetry": "B3u (∥ a)", "relative_intensity": 0, "raman_active": false, "kinetic_energy": "H 99%", "motion": "bends ZnH₄ groups"}, {"frequency_cm-1": 744, "symmetry": "B2g", "relative_intensity": null, "raman_active": true, "kinetic_energy": "H 99%", "motion": "bends ZnH₄ groups"}, {"frequency_cm-1": 744, "symmetry": "B3g", "relative_intensity": null, "raman_active": true, "kinetic_energy": "H 100%", "motion": "bends ZnH₄ groups"}, {"frequency_cm-1": 759, "symmetry": "B2g", "relative_intensity": null, "raman_active": true, "kinetic_energy": "H 99%", "motion": "bends ZnH₄ groups"}, {"frequency_cm-1": 764, "symmetry": "B1u (∥ c)", "relative_intensity": 0, "raman_active": false, "kinetic_energy": "H 100%", "motion": "bends ZnH₄ groups"}, {"frequency_cm-1": 1467, "symmetry": "Ag", "relative_intensity": null, "raman_active": true, "kinetic_energy": "H 99%", "motion": "stretches Zn–H antisymmetrically"}, {"frequency_cm-1": 1480, "symmetry": "B1u (∥ c)", "relative_intensity": 75, "raman_active": false, "kinetic_energy": "H 99%", "motion": "stretches Zn–H antisymmetrically"}, {"frequency_cm-1": 1486, "symmetry": "B2g", "relative_intensity": null, "raman_active": true, "kinetic_energy": "H 99%", "motion": "stretches Zn–H antisymmetrically"}, {"frequency_cm-1": 1500, "symmetry": "B3u (∥ a)", "relative_intensity": 81, "raman_active": false, "kinetic_energy": "H 99%", "motion": "stretches Zn–H antisymmetrically"}, {"frequency_cm-1": 1506, "symmetry": "B2u (∥ b)", "relative_intensity": 87, "raman_active": false, "kinetic_energy": "H 99%", "motion": "stretches Zn–H antisymmetrically"}, {"frequency_cm-1": 1506, "symmetry": "Au", "relative_intensity": null, "raman_active": false, "kinetic_energy": "H 99%", "motion": "stretches Zn–H antisymmetrically"}, {"frequency_cm-1": 1507, "symmetry": "B3g", "relative_intensity": null, "raman_active": true, "kinetic_energy": "H 99%", "motion": "stretches Zn–H antisymmetrically"}, {"frequency_cm-1": 1508, "symmetry": "B1g", "relative_intensity": null, "raman_active": true, "kinetic_energy": "H 99%", "motion": "stretches Zn–H antisymmetrically"}, {"frequency_cm-1": 1512, "symmetry": "Ag", "relative_intensity": null, "raman_active": true, "kinetic_energy": "H 99%", "motion": "stretches Zn–H antisymmetrically"}, {"frequency_cm-1": 1522, "symmetry": "B1u (∥ c)", "relative_intensity": 6, "raman_active": false, "kinetic_energy": "H 99%", "motion": "stretches Zn–H antisymmetrically"}, {"frequency_cm-1": 1527, "symmetry": "B2g", "relative_intensity": null, "raman_active": true, "kinetic_energy": "H 99%", "motion": "stretches Zn–H antisymmetrically"}, {"frequency_cm-1": 1531, "symmetry": "B3u (∥ a)", "relative_intensity": 8, "raman_active": false, "kinetic_energy": "H 99%", "motion": "stretches Zn–H antisymmetrically"}, {"frequency_cm-1": 1583, "symmetry": "Ag", "relative_intensity": null, "raman_active": true, "kinetic_energy": "H 100%", "motion": "stretches Zn–H symmetrically"}, {"frequency_cm-1": 1588, "symmetry": "B2g", "relative_intensity": null, "raman_active": true, "kinetic_energy": "H 100%", "motion": "stretches Zn–H symmetrically"}, {"frequency_cm-1": 1588, "symmetry": "B1u (∥ c)", "relative_intensity": 3, "raman_active": false, "kinetic_energy": "H 100%", "motion": "stretches Zn–H symmetrically"}, {"frequency_cm-1": 1590, "symmetry": "B3u (∥ a)", "relative_intensity": 0, "raman_active": false, "kinetic_energy": "H 100%", "motion": "stretches Zn–H"}]}, "structure": {"cell": {"a": 7.74, "b": 5.769, "c": 10.156}, "sites": [["K", "4c", 0.0159, 0.25, 0.186], ["K", "4c", 0.3411, 0.25, 0.9064], ["Zn", "4c", 0.2621, 0.25, 0.5813], ["H", "4c", 0.194, 0.25, 0.4276], ["H", "4c", 0.4729, 0.25, 0.5906], ["H", "8d", 0.1842, 0.0181, 0.6534]], "relaxed_in": "r²SCAN", "starting_structure": "a calculated one from the Materials Project"}, "ground_state": {"method": "r²SCAN", "program": "dft", "energy_above_hull_meV_per_atom": 0, "magnetic_order": "none"}, "notes_on_the_results": {"notes": ["The second strongest line, at 657 cm⁻¹, is 100% as strong as the strongest, so a small error could make them change places.", "The Born charges, as means over directions and each element's atoms, are 1.07 for K, 0.79 for Zn and −0.73 for H."]}, "run_times": {"this_property": ["r²SCAN DFPT Γ-point phonons, permittivity and Born charges with their ground state (28 atoms, 24 k-points, further k-points of its own for the field's response): 58 s on 16 vCPUs (AMD EPYC)."]}}